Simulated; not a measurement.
{"formula": "Zn3Sb4O6F6", "space_group": "I-43m", "property": "Seebeck coefficient against doping and temperature", "of": {"carriers": "electrons"}, "method": {"name": "Boltzmann equation at a constant relaxation time, on r²SCAN's bands with spin–orbit coupling", "program": "The DFT code and BoltzTraP2 26.3.1", "known_error": "In our only tests with gaps over 1 eV in r²SCAN, on three oxides and TiCoSb, whose gaps reach 2.2 eV, it fell short of all 14 measured coefficients, typically by a third."}, "notes": ["BoltzTraP2 interpolated the bands from 62 k-points that symmetry leaves distinct, and misses further points near the edges by about 1 meV.", "Each mass is that of one parabolic band with as many electrons and the same conductivity or Seebeck coefficient.", "While one sign of carrier conducts, the coefficient depends on how the relaxation time changes with energy, and not on its length. The second set of values has scattering in proportion to the density of states, which in doped crystals missed measurements by more, nearly always falling short, and sometimes had the wrong sign.", "The highest power factor is sought among the dopings of 10¹⁷ to 10²¹ per cm³ that give the coefficient the carriers' own sign, and leave the Fermi level within 0.5 eV of the gap.", "Doping only moves the Fermi level in the static crystal's bands, which is crude at 10²¹ per cm³. Phonon drag and polarons are left out, and whether the crystal can be so doped or so heated isn't calculated.", "The remaining notes are on the crystal's structure and ground state.", "The gap in r²SCAN is typically 20 to 30% too narrow, by our tests."], "values": {"net_doping_per_cm3": [1e+18, 1e+19, 1e+20, 1e+21], "seebeck_coefficient_microvolt_per_K": {"300 K": [-485, -289, -117, -29], "600 K": [-575, -378, -190, -57], "900 K": [-628, -430, -238, -83]}, "seebeck_coefficient_with_scattering_by_density_of_states_microvolt_per_K": {"300 K": [-437, -243, -82, -12], "600 K": [-524, -328, -144, -25], "900 K": [-575, -378, -187, -40]}, "conductivity_over_relaxation_time_1e18_per_ohm_m_s": {"300 K": [0.046, 0.46, 4.5, 38], "600 K": [0.045, 0.45, 4.4, 37], "900 K": [0.043, 0.43, 4.2, 36]}, "fermi_level_above_the_conduction_band_bottom_eV": {"300 K": [-0.08, -0.02, 0.07, 0.35], "600 K": [-0.22, -0.1, 0.05, 0.34], "900 K": [-0.38, -0.19, 0.0, 0.33]}, "conductivity_mass_in_electron_masses": {"300 K": [0.61, 0.61, 0.62, 0.74], "600 K": [0.63, 0.63, 0.64, 0.75], "900 K": [0.66, 0.66, 0.67, 0.78]}, "seebeck_mass_in_electron_masses": {"300 K": [0.94, 0.93, 0.94, 0.97], "600 K": [0.94, 0.94, 0.94, 0.97], "900 K": [0.95, 0.95, 0.95, 0.97]}, "highest_power_factor_over_relaxation_time_1e10_W_per_m_K2_s": {"300 K": 6.2, "600 K": 17, "900 K": 30}, "doping_at_that_power_factor_per_cm3": {"300 K": 7e+19, "600 K": 2e+20, "900 K": 4e+20}, "seebeck_coefficient_at_that_power_factor_microvolt_per_K": {"300 K": -136, "600 K": -135, "900 K": -141}, "gap_of_these_bands_eV": 3.5}, "structure": {"cell": {"a": 8.167}, "sites": [["Zn", "6b", 0, 0.5, 0.5], ["Sb", "8c", 0.1608, 0.1608, 0.1608], ["O", "12e", 0.2498, 0, 0], ["F", "12d", 0.25, 0.5, 0]], "relaxed_in": "r²SCAN", "starting_structure": "a measured one from the Crystallography Open Database"}, "ground_state": {"method": "r²SCAN", "program": "dft", "energy_above_hull_meV_per_atom": 0, "magnetic_order": "none"}, "notes_on_the_results": {"notes": ["The bands have a gap of 3.50 eV, against a gap of 3.53 eV without spin–orbit coupling.", "Within 0.3 eV of their bottom, the conduction bands have minima at H (one valley, shared by 2 bands). Valleys with a barrier of under 15 meV between them count as one."]}, "run_times": {"this_property": ["r²SCAN+SOC single point with band energies, 3 runs (19 atoms, 32 k-points): from 15 s (bands at 13 k-points) to 45 s (bands at 65 k-points) on 16 vCPUs (AMD EPYC), summing to 77 s.", "BoltzTraP2, band interpolation and Boltzmann transport (19 atoms, 24 bands, 62 irreducible k-points): 8 s on 4 vCPUs (Intel Xeon).", "BoltzTraP2, band interpolation and search for valleys (19 atoms, 24 bands, 62 irreducible k-points): 2 s on 4 vCPUs (Intel Xeon).", "Together these used 21 vCPU-minutes."]}}